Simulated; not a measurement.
{"formula": "CaTiSiO5", "space_group": "C2/c", "property": "relaxed structure and ground state", "method": {"name": "PBE+D3", "program": "dft", "in_general": "The crystal is relaxed with density functional theory in a plane-wave PAW code, using PBE+D3, with spin. That is PBE, a GGA functional, with the D3(BJ) correction for dispersion forces. DFT starts from a learned potential's guess (PET-MAD or PET-OMat) where that lies near the starting structure, and from the starting structure too where the guess goes far. A few collinear magnetic orders are tried wherever a moment survives, and the relaxation keeps the starting symmetry unless such an order lowers it. All this is at 0 K, for perfectly ordered crystals, without zero-point energy, spin–orbit coupling or a Hubbard U."}, "values": {"volume_Å3_per_atom": 11.55, "density_g_per_cm3": 3.52, "formation_energy_eV_per_atom": -3.107, "band_gap_eV": 3.05, "least_direct_gap_eV": 3.15, "magnetic_order": "none"}, "structure": {"cell": {"a": 6.573, "b": 8.717, "c": 7.046, "beta": 113.72}, "sites": [["Ca", "4e", 0, 0.33, 0.25], ["Ti", "4a", 0, 0, 0], ["Si", "4e", 0, 0.6809, 0.25], ["O", "4e", 0, 0.0708, 0.25], ["O", "8f", 0.1031, 0.2125, 0.6169], ["O", "8f", 0.1848, 0.4358, 0.9124]], "relaxed_in": "PBE+D3", "starting_structure": "a calculated one from the Materials Project", "before_relaxation": {"space_group": "C2/c", "cell": {"a": 6.637, "b": 8.791, "c": 7.118, "beta": 113.81}, "sites": [["Ca", "4e", 0, 0.3293, 0.25], ["Ti", "4a", 0, 0, 0], ["Si", "4e", 0, 0.6809, 0.25], ["O", "4e", 0, 0.0692, 0.25], ["O", "8f", 0.1004, 0.2129, 0.6161], ["O", "8f", 0.1856, 0.4358, 0.9088]]}}, "measured": ["Measured at 298 K, in space group P2_1/c: a = 6.562 Å, b = 8.714 Å, c = 7.068 Å and β = 113.82° (Taylor and Brown, American Mineralogist 61, 435, 1976; COD 9000509). The relaxed volume is the same. The relaxed crystal is more symmetric than the measured one: its cell's shape differs by strains of up to 0.3%, and its atoms are displaced by up to 0.10 Å. The measured crystal has twice as many atoms in its primitive cell."], "notes_on_the_results": {"notes": ["Relaxed CaTiSiO₅: space group C2/c, 16 atoms in the primitive cell, 11.55 Å³ per atom, 3.52 g/cm³", "Neighbours: Ca has 9 O (7 at 2.26 to 2.60 and 2 at 3.21 Å) and 1 Si at 3.06 Å [2 more O at 3.59 Å]. Ti has 6 O (2 at 1.87, 2 at 1.99 and 2 at 2.03 Å) [TiO₆ octahedron]. Si has 4 O (2 at 1.64 and 2 at 1.65 Å) [SiO₄ tetrahedron, angles 104 to 113°]. O1 has 2 Ti at 1.87 Å (141° apart) and 1 Ca at 2.26 Å. O2 has 1 Si at 1.65 Å, 1 Ti at 2.03 Å (Si–O–Ti 127°) and 2 Ca at 2.42 and 2.60 Å. O3 has 1 Si at 1.64 Å, 1 Ti at 1.99 Å (Si–O–Ti 141°) and 2 Ca at 2.42 and 3.21 Å. The shortest Ti–Si distance is 3.29 Å, Ca–Ti 3.37 Å, Ti–Ti 3.52 Å, Si–Si 3.92 Å and Ca–Ca 3.98 Å.", "Formation energy: −3.107 eV per atom, from fcc Ca (space group Fm-3m), ω-Ti (space group P6/mmm; PBE+D3 puts this form 15 meV per atom lower than hcp Ti), Si (space group Fd-3m) and O₂ molecules.", "Magnetism: no moments survive from a start with parallel spins.", "Band gap (PBE+D3): 3.05 eV, indirect, from a point near k = (0.37, 0.04, −0.24) to Γ. The least direct gap is 3.15 eV, at a point near k = (0, 0.22, 0). Here k is in the reciprocal axes of the conventional cell."]}, "run_times": {"this_calculation": ["The learned potential PET-MAD, first guess at the structure, which DFT may not use (16 atoms): 13 s on 4 vCPUs (AMD EPYC).", "PBE+D3 single point, 2 runs (16 atoms): 35 s (48 k-points, spin-polarised) and 46 s (245 k-points) on 4 vCPUs (Intel Xeon).", "PBE+D3 relaxation (16 atoms, 48 k-points, 6 steps): 41 s on 4 vCPUs (Intel Xeon).", "PBE+D3 single point with band energies, 3 runs (16 atoms, 48 k-points): from 24 s (bands at 30 k-points) to 47 s (bands at 109 k-points) on 4 vCPUs (Intel Xeon), summing to 1.7 min.", "s-dftd3, D3 dispersion energies at several volumes (16 atoms): 1 s on 4 vCPUs (AMD EPYC).", "Together these used 16 vCPU-minutes."]}}